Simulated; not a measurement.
{"formula": "CsRb(SeH)2", "space_group": "Pm", "property": "refractive index and optical absorption", "method": {"name": "r²SCAN+rVV10 by independent particles, moved to HSE06's gap, without excitons, local fields, phonons or spin–orbit coupling", "program": "dft", "known_error": "In our tests on 54 crystals with direct gaps over 1.2 eV, it missed the refractive index measured below the gap by 3% on average, while Abbe numbers were about a quarter too high, and absorption near the edge was often only half the measured."}, "notes": ["The onsets share the error of HSE06's gap. In our tests on 150 semiconductors to which it gave 1 to 4 eV, HSE06 missed the measured gap by 0.3 eV on average, and was up to about 1 eV too narrow in ionic ones.", "The remaining notes are on the crystal's structure and ground state.", "The gap in r²SCAN+rVV10 is typically 20 to 30% too narrow, by our tests."], "caution": "Some of these results are doubtful; see the notes after them.", "values": {"refractive_index_at_long_wavelengths": 1.76, "electronic_permittivity": 3.1, "refractive_index_at_589_nm": 1.81, "refractive_index_at_589_nm_by_polarisation": {"at 43° from c": 1.8, "along b": 1.82, "at 30° from a": 1.82}, "birefringence_at_long_wavelengths": 0.009, "birefringence_at_589_nm": 0.018, "abbe_number": 20, "onset_of_direct_absorption_at_1_per_μm_eV": 3.68, "onset_above_band_gap_eV": 0.05, "onset_of_direct_absorption_at_10_per_μm_eV": 4.48, "direct_absorption_at_589_nm_per_μm": 0, "efficiency_of_an_ideal_solar_cell_0.5_μm_thick_by_direct_absorption_percent": 0.6}, "structure": {"cell": {"a": 4.628, "b": 5.593, "c": 7.26, "beta": 103.45}, "sites": [["Cs", "1a", 0, 0, 0], ["Rb", "1b", 0.4912, 0.5, 0.5119], ["H", "1a", 0.708, 0, 0.3634], ["H", "1b", 0.7975, 0.5, 0.1401], ["Se", "1a", 0.9942, 0, 0.5036], ["Se", "1b", 0.4977, 0.5, 0.0151]], "relaxed_in": "r²SCAN+rVV10", "starting_structure": "a calculated one from the Open Quantum Materials Database"}, "ground_state": {"method": "r²SCAN+rVV10", "program": "dft", "energy_above_hull_meV_per_atom": 34, "magnetic_order": "none"}, "notes_on_the_results": {"notes": ["Every transition is moved up by 0.58 eV, which makes the least direct gap 3.63 eV, as in HSE06. That is also its band gap.", "The transition across r²SCAN+rVV10's least direct gap, at Γ, is allowed: its Kane energy 2|p|²/m is 1.64 eV, as a mean over polarisations. Another strong transition lies only 0.03 eV higher, and isn't counted.", "Some polarisation reaches 1 per μm at 3.65 eV, and at 4.20 eV all of them do, a spread of 0.56 eV. The first polarisation lies at 28° from c and the last at 41° from a, 89° apart.", "Up to 11 eV, the mean ε₂, smoothed by 0.1 eV, has peaks of 2.3 at 5.7 eV and 5.9 at 8.8 eV.", "Spin–orbit coupling, which is left out, narrows the least direct gap by 0.12 eV, and may move the onsets by as much."]}, "run_times": {"this_property": ["HSE06 single point with band energies (6 atoms, 30 k-points, bands at 7 k-points): 13 s on 16 vCPUs (Intel Xeon).", "r²SCAN+rVV10 single point with independent-particle optics (6 atoms, 90 k-points, 45-point k-mesh for the optics, 59 bands, k·p interpolation between the k-points): 34 s on 4 vCPUs (Intel Xeon).", "r²SCAN+rVV10 single point with independent-particle optics (6 atoms, 90 k-points, 1 k-point for the optics, 14 empty bands): 21 s on 4 vCPUs (Intel Xeon).", "Together these used 7.1 vCPU-minutes."]}}